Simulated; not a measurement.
{"formula": "HfZrSeS5", "space_group": "Pm", "property": "one free layer's structure and bands, and the energy to peel it off the crystal", "method": {"name": "r²SCAN+rVV10, with HSE06 for the gap that is marked so", "program": "dft", "known_error": "In our tests its exfoliation energies lay within the wide scatter of measurements for three crystals and 35% under the one measurement for a fourth, the gaps of 11 monolayers were on average a fifth narrower than tunnelling spectra give on a substrate (which itself narrows them), and the ionisation energies of three dichalcogenides were within 0.15 eV of the usual values on a substrate, so that with the narrow gaps their affinities came out 0.4 to 0.6 eV too large, while wide-gap BN's ionisation energy was 1.5 eV too small. Those tests were all without HSE06."}, "notes": ["X lies along the layer's a, and Y along its b.", "The layer is polar, so its ionisation energies and affinities are for its lower face and then its upper one, by the heights in its structure.", "The layer's other figures leave out spin–orbit coupling.", "The shortest contact between the crystal's layers is Se–S.", "The layer was relaxed with about 14 Å of vacuum between its images, keeping its symmetry, and wasn't tested for distortions or unstable vibrations. Its cell is converged to about 0.3% by its stress, with any steps made between relaxations in fixed cells.", "The space group and the ground state are the bulk crystal's, as are the sizes of the errors in the later notes, though their warnings about the method hold for the layer too.", "The remaining notes are on the crystal's structure and ground state.", "The gap in r²SCAN+rVV10 is typically 20 to 30% too narrow, by our tests."], "caution": "Some of these results are doubtful; see the notes after them.", "structure": {"free_layer": {"layer_group_in_its_standard_setting": "pm11", "cell": {"a": 3.636, "b": 5.131, "gamma": 90.0}, "columns": ["element", "x", "y", "height_Å"], "atoms": [["Hf", 0.0, 0.0006, -1.51], ["Zr", 0.5, 0.4999, 1.259], ["Se", 0.0, 0.7052, 3.055], ["S", 0.5, 0.7984, -3.055], ["S", 0.5, 0.2039, -3.051], ["S", 0.0, 0.5018, -0.61], ["S", 0.5, 0.9994, 0.329], ["S", 0.0, 0.2768, 2.714]], "relaxed_in": "r²SCAN+rVV10"}, "bulk_crystal": {"cell": {"a": 5.131, "b": 3.636, "c": 9.22, "beta": 97.88}, "sites": [["Hf", "1a", 0, 0, 0], ["Zr", "1b", 0.4267, 0.5, 0.6975], ["Se", "1a", 0.1695, 0, 0.504], ["S", "1a", 0.4755, 0, 0.9024], ["S", "1a", 0.6064, 0, 0.5358], ["S", "1b", 0.246, 0.5, 0.1679], ["S", "1b", 0.8415, 0.5, 0.171], ["S", "1b", 0.9516, 0.5, 0.7989]], "relaxed_in": "r²SCAN+rVV10", "starting_structure": "a calculated one, made by putting other elements into a structure from the Materials Project or the Crystallography Open Database and relaxing it with the learned potential PET-OMat"}}, "values": {"exfoliation_energy_meV_per_Å2": 19.9, "exfoliation_energy_meV_per_atom": 46, "exfoliation_energy_from_a_better_stacking_meV_per_Å2": 20.8, "layer_band_gap_eV": 1.32, "layer_gap_is_direct": null, "layer_least_direct_gap_eV": 1.39, "layer_least_direct_gap_at": "Γ", "layer_band_gap_hse06_eV": 1.82, "layer_band_gap_with_spin_orbit_eV": 1.31, "layer_ionisation_energy_eV": [6.2, 5.96], "layer_electron_affinity_eV": [4.88, 4.64], "layer_step_in_vacuum_level_eV": 0.23, "layer_magnetic_order": "none", "layer_thickness_between_outermost_nuclei_Å": 6.11, "layer_strain_when_freed_percent": 0.0, "layer_spacing_in_the_crystal_Å": 9.13, "shortest_contact_between_layers_Å": 3.66}, "ground_state": {"method": "r²SCAN+rVV10", "program": "dft", "energy_above_hull_meV_per_atom": 10, "magnetic_order": "none"}, "notes_on_the_results": {"notes": ["By an estimate from runs of rigid layers, the crystal would gain 0.9 meV/Å² by sliding its layers to another stacking.", "The layer's gap comes out indirect, with its valence top at a point 0.4 of the way from Γ to Y and its conduction bottom at Γ, but by under 0.1 eV, too little for the method to settle.", "In HSE06, by the DFT code, at the same positions and without spin–orbit coupling or a dipole correction, the layer's gap is 1.82 eV, direct or nearly so. The crystal's gap in HSE06 is 1.77 eV.", "In the DFT code's r²SCAN+rVV10, with no dipole correction, the layer's gap is 1.31 eV with spin–orbit coupling and 1.32 eV without.", "The remaining notes are on the crystal's structure and ground state.", "The crystal's relaxation moved far from the starting structure."]}, "run_times": {"this_property": ["r²SCAN+rVV10 single point, 8 runs (8 atoms): from 13 s to 24 s (both of those: 105 k-points) on 4 vCPUs (AMD EPYC), summing to 2.2 min.", "r²SCAN+rVV10 relaxation in a fixed cell (8 atoms, 35 k-points, cell with vacuum, 5 steps): 13 s on 16 vCPUs (AMD EPYC).", "r²SCAN+rVV10 single point with band energies, 4 runs (8 atoms): from 8 s (35 k-points, bands at 42 k-points, cell with vacuum) to 12 s (30 k-points, bands at 75 k-points) on 16 vCPUs (AMD EPYC), summing to 39 s.", "HSE06 single point with band energies (8 atoms, 50 k-points, bands at 4 k-points): 34 s on 32 vCPUs (AMD EPYC).", "HSE06 single point with band energies (8 atoms, 96 k-points, bands at 5 k-points): 48 s on 16 vCPUs (AMD EPYC).", "r²SCAN+rVV10+SOC single point with band energies (8 atoms, 20 k-points, bands at 13 k-points, cell with vacuum): 18 s on 16 vCPUs (AMD EPYC).", "Together these used 58 vCPU-minutes."]}}